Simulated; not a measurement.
{"series": "Zn between the atoms in GaAs, at each charge, as a scatterer of heat", "what_changes": "the charge", "about": "These values are gathered from the members' own records, and the series may have further members that aren't given here. A pair of members is compared in the methods that have both. The methods disagree on it if two put it in opposite orders, each by more than any stated margin, and it's otherwise too close to tell if one is within that margin. Signs are counted likewise. A percentage is null where the mean size is within the margin. Agreement between methods doesn't show that they're right.", "quantities": [{"quantity": "the thermal resistivity that 1e20 defects per cm³ add at 300 K, in m K/kW", "methods_and_checks": ["Each value is from VASP's force constants in that method, our T-matrix for one defect, and phono3py's Boltzmann equation, with our own sum over the three lowest branches. HSE06 and PBEsol take part of their force constants from r²SCAN, so the three aren't independent. Scattering by free carriers is left out, and for dopants that give them the measured added resistivity is typically four times r²SCAN's. For other impurities r²SCAN's is typically off by a factor of 1.6, either way. Both missed our pass mark of 1.5. Defects nearly always lower the conductivity, so the tally of signs says little here."], "members": [{"member": "a charge of +2", "r²SCAN": 16.8, "HSE06": 15.5, "PBEsol": 18.0}, {"member": "a charge of +1", "r²SCAN": 15.5, "HSE06": 14.0, "PBEsol": 16.6}], "agreement": {"all methods": {"on_each_member's_sign": {"agree": 2, "disagree": 0}, "on_each_pair's_order": {"agree": 1, "disagree": 0}}, "HSE06 against r²SCAN": {"on_each_member's_sign": {"agree": 2, "disagree": 0}, "on_each_pair's_order": {"agree": 1, "disagree": 0}, "mean_difference": -1.4, "mean_absolute_difference_as_percent_of_the_mean_size": 8.7, "mean_absolute_difference_in_changes_between_members_as_percent_of_their_mean_size": 15.4}, "PBEsol against r²SCAN": {"on_each_member's_sign": {"agree": 2, "disagree": 0}, "on_each_pair's_order": {"agree": 1, "disagree": 0}, "mean_difference": 1.15, "mean_absolute_difference_as_percent_of_the_mean_size": 7.1, "mean_absolute_difference_in_changes_between_members_as_percent_of_their_mean_size": 7.7}}}, {"quantity": "the fall in the conductivity, as a mean over directions, at 300 K with 1e20 defects per cm³, in per cent", "methods_and_checks": ["Each value is from VASP's force constants in that method, our T-matrix for one defect, and phono3py's Boltzmann equation, with our own sum over the three lowest branches. HSE06 and PBEsol take part of their force constants from r²SCAN, so the three aren't independent. Scattering by free carriers is left out, and for dopants that give them the measured added resistivity is typically four times r²SCAN's. For other impurities r²SCAN's is typically off by a factor of 1.6, either way. Both missed our pass mark of 1.5. Defects nearly always lower the conductivity, so the tally of signs says little here."], "members": [{"member": "a charge of +2", "r²SCAN": 42.0, "HSE06": 42.2, "PBEsol": 39.9}, {"member": "a charge of +1", "r²SCAN": 40.1, "HSE06": 39.7, "PBEsol": 38.0}], "agreement": {"margin": 1.0, "all methods": {"on_each_member's_sign": {"agree": 2, "disagree": 0}, "on_each_pair's_order": {"agree": 1, "disagree": 0}}, "HSE06 against r²SCAN": {"on_each_member's_sign": {"agree": 2, "disagree": 0}, "on_each_pair's_order": {"agree": 1, "disagree": 0}, "mean_difference": -0.1, "mean_absolute_difference_as_percent_of_the_mean_size": 0.7, "mean_absolute_difference_in_changes_between_members_as_percent_of_their_mean_size": 31.6}, "PBEsol against r²SCAN": {"on_each_member's_sign": {"agree": 2, "disagree": 0}, "on_each_pair's_order": {"agree": 1, "disagree": 0}, "mean_difference": -2.1, "mean_absolute_difference_as_percent_of_the_mean_size": 5.1, "mean_absolute_difference_in_changes_between_members_as_percent_of_their_mean_size": 0.0}}}]}